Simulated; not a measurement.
{"formula": "CuMoF6", "space_group": "P-1", "property": "band gap", "method": {"name": "HSE06, without phonons or spin–orbit coupling", "program": "dft", "known_error": "In our tests on 44 magnetic insulators of 3d metals, HSE06 missed the measured gap, mostly an edge of absorption, by 0.7 eV on average, and was usually too wide."}, "notes": ["The least direct gap is taken within one spin.", "HSE06's band edges were sought on its k-mesh, at points where the ground state's bands lie at or near their edges, and where its own levels pointed to a narrower gap. So a place that symmetry doesn't fix is usually taken from those bands, and is only rough.", "An atomic sphere holds only a third to three quarters of a 4d or 5d ion's spin.", "Coordinates of k are in the reciprocal axes of the conventional cell.", "The remaining notes are on the crystal's structure and ground state.", "The gap in r²SCAN+U may be too narrow, but a U on Mo or W can also open a gap in a crystal that is really a metal.", "r²SCAN+U can choose the wrong magnetic order, or give one to a crystal that really has none.", "With a U, an order of the d orbitals can distort a crystal far more than it really does."], "structure": {"cell": {"a": 4.939, "b": 5.073, "c": 5.444, "alpha": 62.46, "beta": 88.77, "gamma": 61.74}, "sites": [["Cu", "1a", 0, 0, 0], ["Mo", "1f", 0.5, 0, 0.5], ["F", "2i", 0.1238, 0.1222, 0.2602], ["F", "2i", 0.2404, 0.1439, 0.7558], ["F", "2i", 0.4115, 0.4669, 0.2615]], "relaxed_in": "r²SCAN+U (U = 2.7 eV on Mo)", "starting_structure": "a calculated one from the Materials Project"}, "values": {"band_gap_eV": 2.18, "gap_type": "indirect", "valence_top_at": "near k = (0.19, 0.02, −0.26)", "conduction_bottom_at": "zone-boundary point k = (0, 0.5, 0)", "least_direct_gap_eV": 2.25, "least_direct_gap_at": "near k = (0.24, 0.46, −0.25)", "sizes_of_the_largest_moments_within_atomic_spheres_μB": {"Mo": 1.06, "Cu": 0.82}}, "ground_state": {"method": "r²SCAN+U", "program": "dft", "energy_above_hull_meV_per_atom": 0, "band_gap_eV": 0.97, "magnetic_order": "ferrimagnetic"}, "notes_on_the_results": {"notes": ["Both edges belong to the majority spin.", "The remaining notes are on the crystal's structure and ground state.", "The crystal's relaxation began in space group R-3 with 8 atoms in the primitive cell, and didn't keep that symmetry."]}, "run_times": {"this_property": ["HSE06 single point with band energies (8 atoms, 80 k-points, bands at 8 k-points, spin-polarised): 39 s on 16 vCPUs (Intel Xeon)."]}}